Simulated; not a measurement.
{"formula": "Hf3Ru3SiP2", "space_group": "P-62m", "property": "Mössbauer parameters", "of": {"nucleus": "99Ru"}, "method": {"name": "r²SCAN", "program": "dft", "known_error": "In our tests its isomer shifts missed 11 measured ones by 0.06 mm/s on average, of a range of 1.9."}, "notes": ["The parameters are for atoms at rest. Velocities are for the γ ray of 89.4 keV. The coupling is eQVzz, for the excited level's tabulated quadrupole moment Q of +231 mb (Stone, IAEA, INDC(NDS)-0833, 2021).", "The isomer shift is against Ru metal, from the density at the nucleus by a straight line that is fitted to the measured shifts of 11 sites. Four of those are complex ions, which we calculated in salts of our own choice. We haven't compared this nucleus's calculated couplings with measured ones.", "Spin–orbit coupling is left out, which can move the gradients at and beside Hf. In our tests it moved some heavy elements' by next to nothing, and Bi's in Bi₂Se₃ by over half."], "structure": {"cell": {"a": 6.437, "c": 3.779}, "sites": [["Hf", "3f", 0.4235, 0, 0], ["Ru", "3g", 0.752, 0, 0.5], ["Si", "1a", 0, 0, 0], ["P", "2d", "1/3", "2/3", 0.5]], "relaxed_in": "r²SCAN", "starting_structure": "a calculated one, made by putting other elements into a structure from the Materials Project or the Crystallography Open Database and relaxing it with the learned potential PET-OMat"}, "values": {"sites": {"Ru": {"isomer_shift_mm_per_s": -0.31, "quadrupole_coupling_mm_per_s": -0.35, "Vzz_1e21_V_per_m2": -4.47, "asymmetry": 0.39, "Vzz_axis": "along c"}}}, "ground_state": {"method": "r²SCAN", "program": "dft", "energy_above_hull_meV_per_atom": 0, "magnetic_order": "none"}, "notes_on_the_results": {"notes": ["By Löwdin's projections, Ru's d orbitals hold 7.45 electrons, and dxy + dx²−y² − (dxz + dyz)/2 − dz² is −0.28, with z along the axis of Vzz. These counts move charge from anions to cations, so they compare only between sites with like neighbours, and to about 0.03 electron. A positive imbalance makes Vzz more positive, but uneven p orbitals, which aren't counted, often outweigh it."]}, "run_times": {"this_property": ["r²SCAN single point with electric field gradients (9 atoms, 3,718 k-points): 29 s on 16 vCPUs (AMD EPYC).", "r²SCAN single point with electric field gradients (9 atoms, 1,700 k-points): 50 s on 4 vCPUs (AMD EPYC).", "r²SCAN single point (9 atoms, 832 k-points): 36 s on 4 vCPUs (AMD EPYC).", "Together these used 13 vCPU-minutes."]}}